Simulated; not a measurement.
{"material": "amorphous P₀.₉Al₀.₁O₂.₄ on GaN", "family": "amorphous insulators on GaN and silicon carbide", "design": {"channel": "GaN", "host": "P", "guest": "Al", "share": 0.1, "nitrogen": 0}, "what": "band alignment of amorphous P₀.₉Al₀.₁O₂.₄ on GaN(0001)", "method": "The line-up is the mean of 10 stacks in r²SCAN, and the insulator's edges are the median of 6 vibrating cells in dielectric-dependent PBE0. All were quenched with the learned potential PET-MAD. The channel's edges are HSE06's, with spin–orbit coupling. The code is our DFT code, but for the channel's lattice and spin–orbit shift and the permittivity, which are VASP's. The interfaces are abrupt, with no interlayer. A stack has a gap if r²SCAN gives it over 0.3 eV at its one k-point. The others are averaged in, and the barriers are unsound if they are the majority. The optical permittivity is from r²SCAN in VASP.", "check_against_measurements": {"summary": "Barriers for holes were compared with 18 photoemission values from three groups, mostly of simple oxides on GaN. A change of insulator within one group's values was 0.63 eV off, against 1.03 eV for predicting no change, but among the metal oxides alone it was hardly better than predicting no change. Barriers for electrons failed the same check (1.6 eV off, no better than no change), and oxynitrides, the interface's own dipole and the other properties are unchecked.", "properties": {"barrier for holes": {"bar": "missed, with an error in a change of 0.63 eV, where 0.5 was allowed and predicting no change gives 1.03", "least_change_taken_as_resolved": "0.65 eV"}}, "failed": {"barrier for electrons": "an error in a change of 1.63 eV, against a bar of 0.50 and 1.60 for predicting no change"}}, "known_limit": "Against 12 measured cases on GaN and SiC, ten of this method's conduction edges were within about 0.8 eV, as often high as low. MgO's was about 3 eV too low, and that of an oxide of Al and Ti 1.5 eV too high. So a change in the barrier for electrons between insulators was no better than predicting none.", "caveats": ["By our own rule, a cell is partly crystallised if its cations' strongest Bragg peak is over half a perfect crystal's. Glassy ones have 0.15 to 0.4 of it, and some lie between.", "The hybrid's gaps of these glasses can miss those of real films by about 2 eV either way. Silica's is 9.9 eV against a measured 8.9 (Afanas'ev and Stesmans, 2000), and MgO's barriers on GaN are 2.3 eV for holes and 0.1 for electrons, against a measured 1.2 and 2.8 (Supardan and colleagues, 2019)."], "percent_of_stacks_with_a_gap": 50.0, "channel_gap_ev": 3.154, "values": {"electron_barrier_ev": 5.166, "hole_barrier_ev": 1.032, "insulator_gap_ev": 9.351, "density_g_cm3": 1.849, "optical_permittivity": 1.943}, "standard_errors_of_sampling": {"electron_barrier_ev": 0.238, "hole_barrier_ev": 0.244, "insulator_gap_ev": 0.157, "density_g_cm3": 0.081, "optical_permittivity": 0.037}, "partly_crystallised_but_counted_with_the_rest": {"stacks": "0 of 10", "cells_of_the_glass": "0 of 6"}, "definitions": "The barrier for holes is the channel's valence edge less the insulator's, and that for electrons is the insulator's conduction edge less the channel's. By our own rule, the glass's valence edge passes over one filled level for every 20 anions, which in oxides usually puts it 0.2 to 0.7 eV under the highest, and with nitrogen can put it further. Its conduction edge passes over up to as many empty levels that are spread over fewer than ten atoms.", "run_times": ["r²SCAN and HSE06 on the channel's crystal in our DFT code (4 atoms): 11 s on 16 vCPUs (Intel Xeon).", "melt, quench and vibrations of the glass with PET-MAD, 6 runs (109 atoms): 1,980 to 2,245 s each on 4 vCPUs (AMD EPYC).", "r²SCAN relaxation of the glass in our DFT code, 6 runs (109 atoms): 402 to 866 s each on 16 vCPUs (AMD EPYC, Intel Xeon).", "levels of the glass in our DFT code, once with HSE06 and twice with dielectric-dependent PBE0, 6 runs (109 atoms): 242 to 1,075 s each on 16 vCPUs (AMD EPYC, Intel Xeon).", "melt and quench of the insulator on the channel with PET-MAD, 10 runs (293 atoms): 911 to 1,901 s each on 16 vCPUs (AMD EPYC, Intel Xeon).", "r²SCAN relaxation of the stack in our DFT code, 10 runs (383 atoms): 719 to 1,563 s each on 16 vCPUs (AMD EPYC, Intel Xeon)."]}